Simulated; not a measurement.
{"material": "amorphous SiO₂/largely crystalline HfO₂ with an oxide layer of 50% C and 50% Gd", "family": "dipole layers between amorphous silica and largely crystalline hafnia", "design": {"dopant": "Gd", "codopant": "C", "share": 50}, "added_cations_1e14_per_cm2": {"C": 3.63, "Gd": 3.63}, "method": "Learned potentials made this structure. NEP89 quenched the two films, and PET-MAD relaxed them, and then, with every mass set to 25 u, melted the middle of the stack at 5000 K, held it at 3200 K for 4.5 ps, cooled it to 1400 K in 9 ps and then to 100 K, and relaxed it. r²SCAN in VASP at 420 eV (PAW, Γ point, dipole correction) then relaxed it for up to 12 steps, towards 0.12 eV/Å. Atoms tagged 0 stayed where the potentials put them, and those tagged 2 moved as one body. A threshold shift is the vacuum step of a blank, which is the same stack with a layer of HfO₂, less this stack's. The learned potential is poor for open 4f shells, so it melted Y in place of Gd, and only the DFT relaxation tells the two apart. There Gd is trivalent, with its 4f electrons held in the core, so their levels are left out of the gap. In trials with C alone, no chain of bonds joined the silica to the hafnia in 12 of 16 cells. The shift of such a cell is that of two separate faces with the oxide between them, and not of a bonded gate stack. About half of the carbon was free CO₂. Our DFT code has no PAW file of Eu, Gd or Yb with 4f in the core, so VASP calculated these cells. The undoped ones are our DFT code's.", "check_against_measurements": "This method missed its check: for six elements, differences between mean shifts were 0.32 V off, where 0.25 was allowed and predicting no change gives 0.44. That supports a large change's direction, and not its size. The other quantities are unchecked. No measured shift was compared for C. Measured with Gd alone, in other stacks: about −0.35 V from a cap of unknown dose, though +0.11 V without the gate's silicon overlayer (Caraveo-Frescas et al., Applied Physics Letters, 2012).", "limits": "There is no silicon channel, gate metal or fixed charge, and the layer was put at the interface by hand. The potentials have no explicit long-range electrostatics. PET-MAD's energies favour large dipoles more than r²SCAN's do, so it probably exaggerates differences between layers. The slab's free faces can set its gap. The melt's height is fixed by an assumed volume for each oxide, which the added thickness mostly repeats.", "note": "This is one small glass. Its step scatters from glass to glass by 0.6 to 1.2 V, depending on the layer, so only the mean of many is a prediction. A state's shares are of its weight inside VASP's PAW spheres, and another division would give other shares.", "zero_of_the_shifts": "The blank only adds HfO₂ to HfO₂, which should shift nothing, yet its vacuum step lies 0.26 ± 0.05 V from that of the stack with no layer, for an unknown cause. So the zero of these shifts is unsure by about that much, and those from the blank were mostly more negative than the measured ones.", "threshold_shift_of_all_cells_V": {"mean": -0.53, "standard_error": 0.09, "cells": 125, "mean_from_the_stack_with_no_layer": -0.276}, "r2SCAN": {"vacuum_step_hafnia_less_silica_eV": 0.823, "slab_gap_eV": 3.248, "highest_filled_state_shares": {"O": 0.95, "Si": 0.0, "Hf": 0.05, "Gd": 0.0, "C": 0.0}, "lowest_empty_state_shares": {"O": 0.54, "Si": 0.33, "Hf": 0.0, "Gd": 0.13, "C": 0.0}, "threshold_shift_V": -1.925, "largest_force_left_eV_per_angstrom": 0.278, "dopants": {"C": {"effective_coordination_number": 2.24, "oxygen_bond_angstrom": 1.199, "share_of_its_oxygens_on_Si": 0.0, "share_of_its_oxygens_on_Hf": 0.11}, "Gd": {"effective_coordination_number": 4.95, "oxygen_bond_angstrom": 2.268, "share_of_its_oxygens_on_Si": 0.32, "share_of_its_oxygens_on_Hf": 0.47}}, "Si_O_Si_bridges": 45, "oxygens_on_one_Si": 5, "O_O_bonds": 0}, "structure_from_the_learned_potentials": {"cell_angstrom": [10.5, 10.5, 30.0], "elements": "O Si O Si O O Si Si O Si O Si O O O O Si O O O O Si Si O O O Si O O O O O Si O O O O Si O O O O Si O O Si Si Si O O O Si O O Si O O O O O O Si Si O O O O O Si Si Si Si O O O O O Hf O Hf O Hf O O O O Hf O O O Hf O O O Hf Hf O O O O O Hf O O O Hf O O O O O Hf Hf Hf Hf Hf Hf O O Hf O O O O Hf Hf O Hf O O Hf O Hf O O O O Hf Hf Hf O O O O Gd O O Gd O Gd O O Gd O C O O O C C O O C O O O", "tags": "1100011110000011101010000110011010101000100101000000110010011111111111001212111211112212122112111112212212221221121221222122121222221111221212111111111111111111111111", "positions_angstrom": [[5.283, 8.856, 14.852], [6.667, 2.272, 11.274], [5.775, 4.204, 5.628], [0.482, 7.724, 6.271], [7.397, 4.171, 7.638], [2.817, 3.681, 10.059], [5.562, 10.252, 11.031], [4.594, 9.12, 13.466], [6.771, 3.669, 12.096], [7.151, 4.893, 6.191], [1.87, 5.605, 8.506], [2.647, 4.184, 8.517], [4.549, 8.046, 6.529], [10.038, 4.964, 7.503], [6.907, 2.557, 9.711], [7.276, 5.239, 10.127], [6.403, 6.543, 9.88], [0.224, 9.252, 5.727], [7.519, 7.726, 9.848], [6.677, 8.81, 7.642], [5.354, 1.334, 11.325], [1.114, 0.074, 6.179], [10.056, 5.0, 5.871], [2.691, 8.866, 8.432], [0.391, 0.531, 7.548], [1.1, 4.354, 11.965], [2.664, 3.913, 11.666], [0.072, 7.45, 7.847], [1.223, 1.496, 5.398], [10.393, 5.925, 10.085], [9.386, 9.696, 11.934], [8.544, 4.627, 5.367], [2.933, 8.854, 10.021], [0.797, 4.043, 5.391], [3.15, 2.625, 12.5], [3.434, 2.932, 5.682], [7.103, 10.198, 10.179], [5.918, 7.465, 7.16], [4.088, 4.281, 7.781], [10.306, 6.548, 5.389], [3.8, 7.753, 12.956], [8.363, 1.619, 7.733], [0.286, 5.98, 8.527], [9.23, 3.663, 10.81], [2.669, 10.062, 6.233], [7.958, 4.553, 11.398], [9.507, 0.617, 8.355], [7.537, 9.067, 8.988], [5.611, 6.534, 8.452], [2.092, 7.518, 6.219], [8.942, 9.605, 8.46], [4.738, 3.371, 6.585], [7.861, 1.388, 11.942], [9.6, 0.997, 9.941], [7.131, 2.637, 8.122], [1.788, 3.089, 7.645], [9.007, 5.494, 12.277], [5.706, 2.26, 7.355], [6.842, 6.506, 6.223], [5.492, 6.708, 11.192], [4.442, 9.594, 10.116], [8.712, 0.323, 11.107], [3.958, 6.718, 11.708], [3.092, 7.284, 10.473], [3.532, 5.217, 12.117], [3.474, 10.328, 13.252], [5.796, 9.442, 12.38], [1.83, 9.511, 10.94], [2.827, 1.39, 13.58], [10.237, 4.868, 11.308], [1.808, 2.898, 6.007], [3.081, 8.616, 6.867], [0.318, 8.189, 18.881], [2.047, 8.976, 24.629], [5.573, 7.906, 20.638], [5.547, 8.974, 24.625], [5.544, 5.422, 20.952], [0.364, 6.759, 20.426], [3.766, 8.185, 18.88], [3.798, 2.577, 24.191], [1.963, 0.178, 20.917], [3.851, 1.611, 20.541], [7.361, 0.11, 19.157], [4.271, 2.705, 18.754], [3.8, 4.046, 22.8], [7.299, 4.045, 22.809], [5.62, 4.103, 19.407], [2.056, 6.534, 24.574], [2.049, 7.922, 20.706], [0.297, 4.049, 22.812], [7.296, 2.572, 24.196], [8.995, 7.914, 20.622], [5.56, 0.208, 20.97], [9.046, 6.532, 24.58], [3.738, 6.764, 20.422], [0.251, 1.53, 20.499], [5.517, 10.086, 17.297], [1.253, 1.106, 13.377], [2.056, 2.691, 20.407], [2.051, 3.725, 24.621], [7.301, 1.32, 22.61], [5.518, 9.466, 19.267], [3.805, 6.575, 22.615], [0.29, 1.323, 22.614], [3.811, 0.191, 19.178], [5.55, 5.164, 23.097], [0.295, 9.295, 22.815], [7.3, 6.573, 22.618], [7.308, 5.384, 18.984], [3.796, 9.295, 22.808], [9.045, 3.724, 24.629], [9.009, 4.096, 19.419], [2.033, 4.031, 18.919], [3.798, 7.826, 24.202], [2.055, 9.402, 19.178], [0.297, 7.828, 24.209], [9.047, 5.165, 23.105], [9.113, 0.143, 20.953], [5.548, 1.281, 24.561], [7.297, 7.825, 24.205], [3.796, 1.32, 22.609], [10.404, 2.726, 18.761], [7.299, 9.292, 22.811], [5.549, 6.531, 24.575], [9.043, 9.37, 19.231], [0.296, 2.577, 24.199], [9.066, 5.422, 20.958], [5.548, 10.408, 23.092], [0.299, 6.576, 22.623], [9.045, 8.976, 24.633], [2.046, 10.412, 23.098], [5.545, 3.723, 24.622], [7.275, 6.819, 20.42], [3.788, 5.248, 18.953], [9.044, 2.716, 20.896], [0.31, 5.259, 18.948], [2.045, 1.285, 24.566], [9.046, 10.412, 23.099], [7.32, 1.54, 20.533], [2.05, 5.165, 23.099], [2.04, 5.424, 20.917], [9.043, 1.282, 24.572], [10.178, 3.183, 15.566], [5.589, 2.746, 20.901], [6.796, 8.709, 16.391], [7.458, 4.437, 15.202], [2.147, 10.36, 17.286], [3.899, 1.193, 17.053], [2.06, 2.836, 17.338], [0.842, 9.666, 12.836], [6.047, 2.746, 15.921], [0.812, 5.195, 15.383], [0.561, 1.229, 17.019], [8.994, 9.901, 16.907], [0.261, 4.191, 15.473], [8.771, 8.498, 15.198], [5.456, 6.603, 16.606], [10.479, 9.947, 15.227], [9.448, 9.413, 15.753], [4.323, 6.616, 16.306], [0.188, 0.2, 18.965], [7.316, 2.921, 18.97], [6.753, 3.589, 15.553], [7.268, 8.166, 18.62], [3.218, 6.571, 16.012], [3.344, 1.741, 15.028]]}, "structure_after_r2SCAN": {"cell_angstrom": [10.5, 10.5, 30.0], "elements": "O Si O Si O O Si Si O Si O Si O O O O Si O O O O Si Si O O O Si O O O O O Si O O O O Si O O O O Si O O Si Si Si O O O Si O O Si O O O O O O Si Si O O O O O Si Si Si Si O O O O O Hf O Hf O Hf O O O O Hf O O O Hf O O O Hf Hf O O O O O Hf O O O Hf O O O O O Hf Hf Hf Hf Hf Hf O O Hf O O O O Hf Hf O Hf O O Hf O Hf O O O O Hf Hf Hf O O O O Gd O O Gd O Gd O O Gd O C O O O C C O O C O O O", "tags": "1100011110000011101010000110011010101000100101000000110010011111111111001212111211112212122112111112212212221221121221222122121222221111221212111111111111111111111111", "positions_angstrom": [[5.195, 8.92, 14.887], [6.678, 2.251, 11.279], [5.775, 4.204, 5.628], [0.482, 7.724, 6.271], [7.397, 4.171, 7.638], [2.832, 3.711, 10.045], [5.579, 10.232, 11.033], [4.575, 9.177, 13.487], [6.782, 3.637, 12.12], [7.151, 4.893, 6.191], [1.87, 5.605, 8.506], [2.647, 4.184, 8.517], [4.549, 8.046, 6.529], [10.038, 4.964, 7.503], [6.901, 2.55, 9.708], [7.195, 5.241, 10.188], [6.372, 6.566, 9.898], [0.224, 9.252, 5.727], [7.536, 7.702, 9.812], [6.677, 8.81, 7.642], [5.372, 1.312, 11.332], [1.114, 0.074, 6.179], [10.056, 5.0, 5.871], [2.691, 8.866, 8.432], [0.391, 0.531, 7.548], [1.089, 4.354, 11.927], [2.668, 3.968, 11.644], [0.072, 7.45, 7.847], [1.223, 1.496, 5.398], [10.368, 5.926, 10.074], [9.534, 9.775, 11.997], [8.544, 4.627, 5.367], [2.917, 8.942, 10.027], [0.797, 4.043, 5.391], [3.195, 2.678, 12.413], [3.434, 2.932, 5.682], [7.114, 10.168, 10.193], [5.918, 7.465, 7.16], [4.088, 4.281, 7.781], [10.306, 6.548, 5.389], [3.74, 7.838, 12.955], [8.363, 1.619, 7.733], [0.286, 5.98, 8.527], [9.204, 3.673, 10.773], [2.669, 10.062, 6.233], [7.939, 4.545, 11.418], [9.507, 0.617, 8.355], [7.537, 9.067, 8.988], [5.611, 6.534, 8.452], [2.092, 7.518, 6.219], [8.942, 9.605, 8.46], [4.738, 3.371, 6.585], [7.892, 1.385, 11.936], [9.624, 1.004, 9.931], [7.131, 2.637, 8.122], [1.788, 3.089, 7.645], [9.006, 5.467, 12.284], [5.706, 2.26, 7.355], [6.842, 6.506, 6.223], [5.425, 6.81, 11.165], [4.476, 9.585, 10.084], [8.804, 0.344, 11.151], [3.895, 6.806, 11.711], [3.001, 7.37, 10.497], [3.489, 5.297, 12.094], [3.49, 10.41, 13.224], [5.789, 9.436, 12.391], [1.874, 9.69, 10.938], [3.011, 1.529, 13.6], [10.22, 4.862, 11.293], [1.808, 2.898, 6.007], [3.081, 8.616, 6.867], [0.321, 8.465, 18.844], [2.053, 9.276, 24.555], [5.578, 8.182, 20.594], [5.553, 9.274, 24.551], [5.551, 5.704, 20.872], [0.375, 7.026, 20.367], [3.781, 8.466, 18.833], [3.804, 2.877, 24.118], [1.969, 0.465, 20.853], [3.843, 1.899, 20.493], [7.369, 0.369, 19.129], [4.202, 3.022, 18.728], [3.806, 4.346, 22.727], [7.305, 4.345, 22.736], [5.62, 4.377, 19.347], [2.062, 6.833, 24.5], [2.057, 8.206, 20.627], [0.303, 4.349, 22.739], [7.303, 2.872, 24.122], [9.002, 8.186, 20.578], [5.565, 0.503, 20.912], [9.053, 6.832, 24.507], [3.741, 7.041, 20.37], [0.254, 1.815, 20.443], [5.554, 10.321, 17.273], [1.411, 1.285, 13.618], [2.041, 2.959, 20.311], [2.057, 4.025, 24.547], [7.307, 1.62, 22.536], [5.523, 9.741, 19.264], [3.812, 6.874, 22.541], [0.296, 1.623, 22.541], [3.824, 0.463, 19.143], [5.556, 5.464, 23.024], [0.301, 9.595, 22.742], [7.306, 6.873, 22.545], [7.313, 5.655, 18.918], [3.802, 9.594, 22.735], [9.051, 4.024, 24.555], [9.019, 4.369, 19.359], [2.051, 4.292, 18.828], [3.805, 8.126, 24.128], [2.059, 9.68, 19.143], [0.303, 8.128, 24.135], [9.053, 5.464, 23.031], [9.128, 0.433, 20.89], [5.554, 1.58, 24.487], [7.303, 8.125, 24.132], [3.802, 1.62, 22.536], [10.399, 2.994, 18.692], [7.305, 9.592, 22.737], [5.555, 6.83, 24.501], [9.058, 9.644, 19.211], [0.302, 2.876, 24.125], [9.07, 5.707, 20.879], [5.554, 10.708, 23.018], [0.305, 6.875, 22.55], [9.051, 9.276, 24.559], [2.052, 10.712, 23.024], [5.551, 4.022, 24.548], [7.282, 7.085, 20.372], [3.777, 5.538, 18.894], [9.052, 2.998, 20.824], [0.333, 5.523, 18.9], [2.052, 1.584, 24.492], [9.052, 10.712, 23.025], [7.325, 1.825, 20.477], [2.056, 5.465, 23.025], [2.053, 5.716, 20.851], [9.049, 1.582, 24.498], [10.086, 3.379, 15.396], [5.587, 3.022, 20.817], [6.768, 8.809, 16.438], [7.481, 5.14, 15.332], [2.17, 10.655, 17.224], [3.952, 1.468, 17.04], [2.045, 3.136, 17.194], [1.002, 9.819, 12.997], [5.978, 3.577, 16.212], [0.783, 5.334, 14.948], [0.521, 1.497, 16.967], [8.973, 10.094, 16.884], [0.208, 4.357, 15.187], [8.734, 8.676, 15.176], [5.233, 6.821, 16.702], [10.452, 10.126, 15.201], [9.41, 9.597, 15.732], [4.067, 6.937, 16.54], [0.21, 0.461, 18.924], [7.318, 3.194, 18.924], [6.733, 4.357, 15.774], [7.267, 8.411, 18.628], [2.938, 6.99, 16.293], [3.812, 1.922, 14.884]]}, "run_times": ["melt and quench of 2 cells with the learned potential PET-MAD, 64 runs (166 atoms): 3,452 to 7,091 s each on 4 vCPUs (AMD EPYC).", "r²SCAN relaxation in VASP, 126 runs (166 atoms): 1,033 to 8,499 s each on 16 vCPUs (AMD EPYC, Intel Xeon).", "HSE06 single point in VASP, 4 runs (166 atoms): 1,476 to 3,916 s each on 16 vCPUs (AMD EPYC)."]}